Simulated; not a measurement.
{"formula": "TiMoAs4", "space_group": "Cm", "property": "plasma frequency and Fermi velocity", "method": {"name": "r²SCAN", "program": "The DFT code and BoltzTraP2 26.3.1", "known_error": "In our tests on 28 metals, its plasma frequencies missed the measured ones by 13% in the median and were mostly too high, most of all in the magnets Fe and FeSn, at 1.7 and 2.6 times the measured."}, "notes": ["The sums over the Fermi surface are at 300 K, without spin–orbit coupling. The plasma frequency is Drude's, unscreened. All electrons are taken to have one mean free path λ, which isn't calculated. Correlations that make electrons heavier are left out."], "caution": "Some of these results are doubtful; see the notes after them.", "structure": {"cell": {"a": 9.226, "b": 3.344, "c": 7.707, "beta": 119.42}, "sites": [["Ti", "2a", 0, 0, 0], ["Mo", "2a", 0.3122, 0, 0.3929], ["As", "2a", 0.0104, 0, 0.6632], ["As", "2a", 0.2973, 0, 0.7232], ["As", "2a", 0.5604, 0, 0.3009], ["As", "2a", 0.7559, 0, 0.0983]], "relaxed_in": "r²SCAN", "starting_structure": "a calculated one from the Open Quantum Materials Database"}, "values": {"plasma_frequency_eV": 0.6, "rms_fermi_velocity_1e5_m_per_s": 2.55, "resistivity_times_mean_free_path_1e-16_ohm_m2": 393, "lowest_plasma_frequency_eV": 0.37, "highest_plasma_frequency_eV": 0.78, "resistivity_times_mean_free_path_along_best_axis_1e-16_ohm_m2": 272, "resistivity_times_mean_free_path_along_worst_axis_1e-16_ohm_m2": 751}, "ground_state": {"method": "r²SCAN", "program": "dft", "energy_above_hull_meV_per_atom": 0, "magnetic_order": "none"}, "notes_on_the_results": {"notes": ["The plasma frequency is 0.78 eV at 7° from the normal to the ab plane, 0.59 along b and 0.37 at 7° from a, with a root mean square of 0.60. On their own k-mesh, these sums have 0.037 states per eV and atom at the Fermi level.", "The resistivity times λ is 272 × 10⁻¹⁶ Ω m² at 8° from the normal to the ab plane, 379 along b and 751 at 8° from a, with a harmonic mean of 393.", "These figures aren't quite converged: between the two densest k-meshes that were used, the lowest, the middle and the highest plasma frequency differ by 0.01, 0.03 and 0.05 eV, and their root mean square by 5%.", "A check of the slopes at some points suggests that the interpolation makes the plasma frequency about 5% too low.", "In this method it has few carriers, whose number rests on a slight overlap of the bands, so these figures are only rough.", "The remaining notes are on the crystal's structure and ground state.", "The ground state's bands, in r²SCAN, touch or overlap only slightly, and that functional can close a real gap."]}, "run_times": {"this_property": ["r²SCAN single point with band energies (6 atoms, 240 k-points, bands at 221 k-points): 21 s on 4 vCPUs (AMD EPYC).", "r²SCAN single point with band energies, 13 runs (6 atoms, 240 k-points): from 11 s (bands at 320 k-points) to 34 s (bands at 2,444 k-points) on 16 vCPUs (AMD EPYC), summing to 4.9 min.", "BoltzTraP2, band interpolation and Boltzmann transport, 3 runs (6 atoms, 3 bands): from 2 s (221 irreducible k-points) to 10 s (1,411 irreducible k-points) on 4 vCPUs (AMD EPYC), summing to 14 s.", "BoltzTraP2, band interpolation and Boltzmann transport, 2 runs (6 atoms, 3 bands): 39 s (3,958 irreducible k-points) and 6.9 min (12,218 irreducible k-points) on 32 vCPUs.", "Together these used 5.4 vCPU-hours."]}}